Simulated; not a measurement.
{"material": "amorphous SiO₂/largely crystalline HfO₂ with an oxide layer of 75% Th and 25% Mg", "family": "dipole layers between amorphous silica and largely crystalline hafnia", "design": {"dopant": "Th", "codopant": "Mg", "share": 25}, "added_cations_1e14_per_cm2": {"Mg": 1.81, "Th": 5.44}, "method": "Learned potentials made this structure. NEP89 quenched the two films, and PET-MAD relaxed them, and then, with every mass set to 25 u, melted the middle of the stack at 5000 K, held it at 3200 K for 4.5 ps, cooled it to 1400 K in 9 ps and then to 100 K, and relaxed it. r²SCAN at 500 eV (PAW, Γ point, dipole correction) then relaxed it for up to 12 steps, towards 0.12 eV/Å. Atoms tagged 0 stayed where the potentials put them, and those tagged 2 moved as one body. The undoped stacks' and crystalline oxides' values were calculated beforehand in the DFT code, with the same PAW files. A threshold shift is the vacuum step of a blank, which is the same stack with a layer of HfO₂, less this stack's.", "check_against_measurements": "This method missed its check: for six elements, differences between mean shifts were 0.32 V off, where 0.25 was allowed and predicting no change gives 0.44. That supports a large change's direction, and not its size. The other quantities are unchecked. No measured shift was compared for Th.", "limits": "There is no silicon channel, gate metal or fixed charge, and the layer was put at the interface by hand. The potentials have no explicit long-range electrostatics. PET-MAD's energies favour large dipoles more than r²SCAN's do, so it probably exaggerates differences between layers. The slab's free faces can set its gap. The melt's height is fixed by an assumed volume for each oxide, which the added thickness mostly repeats.", "note": "This is one small glass. Its step scatters from glass to glass by 0.6 to 1.2 V, depending on the layer, so only the mean of many is a prediction. A state's shares are as the DFT code divides it among the atoms, and another division would give other shares.", "zero_of_the_shifts": "The blank only adds HfO₂ to HfO₂, which should shift nothing, yet its vacuum step lies 0.26 ± 0.05 V from that of the stack with no layer, for an unknown cause. So the zero of these shifts is unsure by about that much, and those from the blank were mostly more negative than the measured ones.", "threshold_shift_of_all_cells_V": {"mean": -0.426, "standard_error": 0.066, "cells": 126, "mean_from_the_stack_with_no_layer": -0.151}, "r2SCAN": {"vacuum_step_hafnia_less_silica_eV": -1.481, "slab_gap_eV": 4.236, "highest_filled_state_shares": {"O": 0.93, "Si": 0.01, "Hf": 0.04, "Mg": 0.0, "Th": 0.02}, "lowest_empty_state_shares": {"O": 0.4, "Si": 0.0, "Hf": 0.48, "Mg": 0.0, "Th": 0.11}, "threshold_shift_V": -0.425, "largest_force_left_eV_per_angstrom": 0.111, "dopants": {"Mg": {"effective_coordination_number": 4.9, "oxygen_bond_angstrom": 2.047, "share_of_its_oxygens_on_Si": 0.2, "share_of_its_oxygens_on_Hf": 0.9}, "Th": {"effective_coordination_number": 5.45, "oxygen_bond_angstrom": 2.333, "share_of_its_oxygens_on_Si": 0.57, "share_of_its_oxygens_on_Hf": 0.46}}, "Si_O_Si_bridges": 38, "oxygens_on_one_Si": 20, "O_O_bonds": 0}, "structure_from_the_learned_potentials": {"cell_angstrom": [10.5, 10.5, 29.0], "elements": "O O O O O Si O Si O O O O Si O Si O Si O Si O O O O Si O Si Si Si O Si O O O Si O Si Si O Si Si O O Si O O Si O Si O O O O O O O Si Si O O O O Si O O O O O O Si O O Si O Hf O O O O Hf Hf O O Hf O O Hf O O Hf O Hf O O O O O Hf O Hf O O O O O O O Hf O O O Hf Hf Hf O O Hf O Hf Hf O O O Hf Hf Hf O O O O O O Hf Hf Hf O O Hf O O O O O O Hf O O O Mg O O Th O O Th O Th O Th Mg O O O O O Th Th", "tags": "0001011101010110011000000001011011100000001011011100110001011111101111011222212112112211212122221211222212212112211212122211112221121112111112121111111111111111111111", "positions_angstrom": [[1.98, 3.914, 7.846], [7.871, 2.614, 7.964], [5.545, 5.747, 6.468], [5.302, 8.173, 10.394], [4.013, 0.08, 5.888], [5.455, 1.899, 11.653], [7.425, 6.736, 14.143], [0.957, 5.75, 11.498], [9.98, 6.447, 5.086], [1.844, 1.406, 13.908], [4.756, 4.007, 8.236], [6.041, 0.657, 10.787], [0.583, 4.335, 8.576], [7.394, 9.468, 9.557], [1.576, 8.885, 11.819], [0.914, 9.46, 8.826], [7.845, 2.907, 6.349], [3.123, 3.423, 10.317], [1.969, 0.043, 9.451], [8.814, 4.104, 5.828], [8.344, 1.584, 5.514], [6.611, 7.559, 8.145], [1.002, 4.284, 5.432], [5.262, 9.753, 6.504], [1.362, 9.98, 6.312], [8.335, 0.04, 6.036], [10.143, 5.045, 5.927], [2.873, 1.524, 15.16], [5.351, 8.254, 5.881], [8.079, 4.972, 17.045], [2.038, 5.047, 12.518], [2.798, 0.661, 8.14], [9.979, 5.323, 12.051], [7.583, 0.124, 10.667], [4.004, 1.384, 12.188], [9.176, 7.733, 5.725], [5.084, 4.227, 6.666], [10.095, 8.07, 7.021], [2.203, 3.553, 6.258], [0.196, 9.522, 7.377], [6.27, 3.27, 6.098], [4.989, 9.603, 8.091], [4.488, 4.073, 9.838], [9.394, 0.018, 7.291], [8.622, 1.192, 10.047], [6.894, 5.557, 13.174], [2.123, 1.965, 5.953], [5.241, 6.756, 11.209], [8.01, 10.207, 12.164], [5.526, 4.859, 13.765], [6.756, 10.362, 6.375], [8.835, 9.25, 5.107], [2.523, 8.899, 13.146], [0.173, 7.851, 18.261], [10.26, 2.956, 8.748], [2.582, 0.539, 6.54], [6.294, 7.138, 6.598], [2.567, 9.556, 10.654], [7.734, 7.048, 5.917], [8.734, 6.452, 16.89], [8.515, 3.723, 10.481], [9.108, 3.945, 11.997], [1.176, 7.35, 11.432], [4.544, 5.648, 10.279], [1.354, 1.263, 10.276], [10.331, 5.324, 7.529], [5.589, 3.236, 10.739], [0.926, 5.062, 9.994], [8.782, 2.614, 9.31], [0.287, 2.46, 18.251], [3.7, 4.014, 5.85], [6.033, 8.754, 9.058], [3.743, 10.332, 18.067], [1.802, 7.406, 22.386], [5.3, 0.723, 23.914], [0.052, 1.037, 22.087], [5.299, 3.53, 23.852], [0.569, 5.34, 18.968], [8.803, 2.156, 22.381], [7.704, 7.926, 15.642], [3.678, 2.498, 18.256], [1.8, 0.724, 23.909], [3.689, 3.708, 19.902], [0.305, 9.787, 12.24], [5.304, 8.784, 23.86], [5.303, 7.407, 22.39], [8.888, 3.848, 17.886], [3.696, 2.98, 15.198], [3.553, 10.072, 23.485], [2.023, 7.582, 20.161], [0.054, 10.074, 23.483], [5.345, 4.901, 19.939], [3.552, 1.038, 22.094], [8.802, 5.971, 23.911], [5.297, 5.97, 23.913], [7.056, 8.815, 21.908], [4.835, 9.132, 16.641], [0.052, 6.29, 22.091], [1.798, 1.177, 18.447], [5.347, 7.64, 20.032], [1.8, 5.97, 23.907], [3.552, 6.29, 22.091], [1.798, 3.531, 23.846], [7.051, 6.291, 22.098], [6.355, 1.953, 13.009], [3.545, 3.56, 21.896], [0.049, 4.82, 23.476], [6.689, 2.414, 18.107], [0.052, 8.811, 21.905], [8.736, 4.991, 20.187], [10.32, 3.7, 19.77], [3.548, 4.82, 23.477], [5.301, 2.156, 22.384], [6.222, 7.721, 17.252], [0.164, 10.487, 18.073], [7.053, 10.073, 23.489], [5.304, 2.413, 20.318], [1.801, 2.155, 22.378], [6.982, 9.049, 19.78], [1.805, 8.782, 23.855], [8.8, 3.532, 23.85], [0.047, 3.561, 21.893], [1.768, 6.627, 18.086], [5.106, 6.202, 18.299], [10.448, 9.217, 19.669], [1.856, 10.204, 19.937], [7.05, 3.564, 21.898], [7.052, 1.041, 22.1], [8.804, 8.783, 23.863], [8.703, 2.381, 20.163], [5.306, 10.212, 20.215], [7.05, 4.821, 23.482], [5.251, 1.117, 18.748], [3.516, 8.966, 19.802], [8.691, 7.813, 20.176], [8.807, 0.724, 23.911], [7.164, 3.844, 19.74], [1.84, 2.628, 20.21], [3.208, 5.19, 18.643], [6.46, 10.199, 17.879], [8.612, 10.233, 19.548], [3.56, 8.814, 21.904], [3.938, 8.033, 15.191], [8.803, 7.41, 22.391], [9.964, 2.644, 12.486], [9.078, 9.22, 15.125], [7.883, 4.266, 13.026], [9.349, 6.444, 18.942], [6.196, 9.24, 15.051], [4.093, 0.362, 15.18], [3.545, 5.946, 14.514], [7.538, 4.38, 15.685], [8.176, 1.536, 15.466], [9.494, 0.321, 13.667], [6.686, 6.192, 11.687], [6.281, 2.815, 14.979], [6.915, 5.271, 18.163], [1.932, 2.559, 11.915], [3.182, 4.006, 16.886], [4.51, 7.195, 12.603], [1.982, 1.432, 16.478], [3.627, 7.792, 17.986], [2.05, 5.702, 16.257], [4.678, 5.315, 16.464], [8.789, 1.347, 17.752], [4.551, 9.486, 13.298]]}, "structure_after_r2SCAN": {"cell_angstrom": [10.5, 10.5, 29.0], "elements": "O O O O O Si O Si O O O O Si O Si O Si O Si O O O O Si O Si Si Si O Si O O O Si O Si Si O Si Si O O Si O O Si O Si O O O O O O O Si Si O O O O Si O O O O O O Si O O Si O Hf O O O O Hf Hf O O Hf O O Hf O O Hf O Hf O O O O O Hf O Hf O O O O O O O Hf O O O Hf Hf Hf O O Hf O Hf Hf O O O Hf Hf Hf O O O O O O Hf Hf Hf O O Hf O O O O O O Hf O O O Mg O O Th O O Th O Th O Th Mg O O O O O Th Th", "tags": "0001011101010110011000000001011011100000001011011100110001011111101111011222212112112211212122221211222212212112211212122211112221121112111112121111111111111111111111", "positions_angstrom": [[1.98, 3.914, 7.846], [7.871, 2.614, 7.964], [5.545, 5.747, 6.468], [5.36, 8.34, 10.365], [4.013, 0.08, 5.888], [5.41, 2.004, 11.512], [7.257, 6.908, 13.945], [0.796, 5.883, 11.408], [9.98, 6.447, 5.086], [1.74, 1.363, 13.58], [4.756, 4.007, 8.236], [6.015, 0.829, 10.559], [0.583, 4.335, 8.576], [7.439, 9.581, 9.42], [1.408, 8.932, 11.747], [0.914, 9.46, 8.826], [7.845, 2.907, 6.349], [3.089, 3.614, 10.268], [1.946, 0.077, 9.439], [8.814, 4.104, 5.828], [8.344, 1.584, 5.514], [6.611, 7.559, 8.145], [1.002, 4.284, 5.432], [5.262, 9.753, 6.504], [1.362, 9.98, 6.312], [8.335, 0.04, 6.036], [10.143, 5.045, 5.927], [2.69, 1.663, 14.861], [5.351, 8.254, 5.881], [7.865, 5.247, 16.697], [1.895, 5.245, 12.438], [2.798, 0.661, 8.14], [9.823, 5.498, 11.968], [7.531, 0.21, 10.567], [3.936, 1.472, 11.954], [9.176, 7.733, 5.725], [5.084, 4.227, 6.666], [10.095, 8.07, 7.021], [2.203, 3.553, 6.258], [0.196, 9.522, 7.377], [6.27, 3.27, 6.098], [4.989, 9.603, 8.091], [4.473, 4.217, 9.8], [9.394, 0.018, 7.291], [8.65, 1.278, 10.104], [6.773, 5.662, 13.038], [2.123, 1.965, 5.953], [5.241, 6.877, 11.067], [7.826, 10.219, 12.062], [5.357, 4.984, 13.528], [6.756, 10.362, 6.375], [8.835, 9.25, 5.107], [2.342, 8.741, 13.057], [-0.074, 8.112, 17.852], [10.26, 2.956, 8.748], [2.582, 0.539, 6.54], [6.294, 7.138, 6.598], [2.533, 9.632, 10.692], [7.734, 7.048, 5.917], [8.563, 6.697, 16.533], [8.454, 3.846, 10.371], [8.996, 4.096, 11.896], [0.981, 7.459, 11.188], [4.5, 5.823, 10.113], [1.312, 1.318, 10.204], [10.331, 5.324, 7.529], [5.558, 3.412, 10.726], [0.85, 5.055, 9.993], [8.774, 2.667, 9.298], [0.047, 2.721, 17.802], [3.7, 4.014, 5.85], [6.09, 8.815, 8.999], [3.494, 10.616, 17.693], [1.542, 7.677, 21.946], [5.039, 0.994, 23.474], [-0.209, 1.308, 21.648], [5.038, 3.801, 23.412], [0.333, 5.599, 18.566], [8.542, 2.427, 21.942], [7.526, 8.187, 15.38], [3.397, 2.776, 17.822], [1.539, 0.994, 23.469], [3.435, 3.973, 19.476], [0.153, 9.848, 12.119], [5.043, 9.054, 23.42], [5.042, 7.678, 21.951], [8.632, 4.115, 17.561], [3.39, 3.17, 14.834], [3.292, 10.343, 23.046], [1.743, 7.867, 19.742], [-0.207, 10.345, 23.044], [5.104, 5.143, 19.526], [3.291, 1.309, 21.654], [8.542, 6.242, 23.472], [5.037, 6.241, 23.474], [6.795, 9.086, 21.469], [4.652, 9.425, 16.314], [-0.209, 6.561, 21.652], [1.534, 1.427, 18.071], [5.05, 7.876, 19.697], [1.54, 6.241, 23.467], [3.291, 6.561, 21.652], [1.538, 3.801, 23.407], [6.791, 6.562, 21.659], [6.255, 1.978, 12.892], [3.285, 3.831, 21.457], [-0.211, 5.09, 23.036], [6.37, 2.751, 17.549], [-0.209, 9.081, 21.466], [8.503, 5.245, 19.825], [10.082, 3.956, 19.329], [3.287, 5.091, 23.038], [5.04, 2.427, 21.945], [6.122, 8.115, 17.14], [-0.089, 10.74, 17.707], [6.793, 10.344, 23.05], [5.059, 2.669, 19.875], [1.54, 2.426, 21.938], [6.711, 9.239, 19.261], [1.544, 9.052, 23.415], [8.54, 3.803, 23.41], [-0.214, 3.832, 21.453], [1.526, 6.905, 17.69], [4.875, 6.463, 17.949], [10.202, 9.457, 19.266], [1.607, 10.473, 19.557], [6.789, 3.835, 21.459], [6.791, 1.312, 21.66], [8.543, 9.053, 23.424], [8.437, 2.623, 19.72], [5.097, 10.45, 19.73], [6.789, 5.092, 23.043], [5.003, 1.415, 18.304], [3.266, 9.243, 19.394], [8.442, 8.053, 19.765], [8.546, 0.995, 23.471], [6.941, 4.128, 19.32], [1.584, 2.896, 19.786], [2.949, 5.495, 18.304], [6.263, 10.594, 17.402], [8.334, 10.441, 19.117], [3.3, 9.085, 21.464], [3.839, 8.253, 14.937], [8.542, 7.68, 21.952], [9.893, 2.822, 12.375], [8.911, 9.473, 14.981], [7.751, 4.357, 12.897], [9.126, 6.692, 18.574], [6.019, 9.436, 14.711], [3.983, 0.599, 14.938], [3.344, 6.218, 14.191], [7.295, 4.63, 15.374], [8.051, 1.782, 15.156], [9.327, 0.547, 13.463], [6.656, 6.262, 11.519], [6.042, 3.001, 14.815], [6.722, 5.61, 17.815], [1.841, 2.719, 11.762], [2.916, 4.286, 16.508], [4.472, 7.337, 12.419], [1.716, 1.535, 16.101], [3.411, 8.068, 17.603], [1.816, 5.955, 15.906], [4.48, 5.528, 16.168], [8.535, 1.556, 17.394], [4.358, 9.649, 12.994]]}, "run_times": ["melt and quench of 2 cells with the learned potential PET-MAD, 64 runs (166 atoms): 3,061 to 6,061 s each on 4 vCPUs (AMD EPYC, Intel Xeon).", "r²SCAN relaxation, 127 runs (166 atoms): 162 to 914 s each on 16 vCPUs (AMD EPYC, Intel Xeon).", "HSE06 single point, 4 runs (166 atoms): 492 to 948 s each on 16 vCPUs (AMD EPYC, Intel Xeon)."]}